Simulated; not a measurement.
{"formula": "CsRb2Cd2Cl7", "space_group": "I4/mmm", "property": "electric field gradients and quadrupole couplings", "method": {"name": "r²SCAN+rVV10", "program": "dft", "known_error": "In our tests on 74 crystals, 83 quadrupole couplings of various elements lay typically 10% from the measured ones, and within 25% four times in five, though small ones can be far off."}, "notes": ["The gradients are for atoms at rest. Vzz is the tensor's principal value of largest size. A coupling is the size of eQVzz/h, for the isotope's tabulated quadrupole moment Q (Stone, IAEA, INDC(NDS)-0833, 2021). A site's number counts its element's sites in the structure's order.", "The remaining notes are on the crystal's structure and ground state.", "The gap of a halide in r²SCAN+rVV10 is typically 25 to 35% too narrow, by our tests."], "values": {"sites": {"Cs": {"Vzz_1e21_V_per_m2": 1.25, "asymmetry": 0.0, "isotope": "133Cs", "quadrupole_coupling_size_MHz": 0.104, "highest_NQR_line_MHz": 0.022}, "Rb": {"Vzz_1e21_V_per_m2": -1.78, "asymmetry": 0.0, "isotope": "87Rb", "quadrupole_coupling_size_MHz": 5.74, "highest_NQR_line_MHz": 2.87}, "Cd": {"Vzz_1e21_V_per_m2": -2.29, "asymmetry": 0.0}, "Cl1": {"Vzz_1e21_V_per_m2": 12.0, "asymmetry": 0.0, "Vzz_axis": "along c (towards a neighbouring Cd)", "isotope": "35Cl", "quadrupole_coupling_size_MHz": 23.7, "highest_NQR_line_MHz": 11.9}, "Cl2": {"Vzz_1e21_V_per_m2": 7.52, "asymmetry": 0.0, "Vzz_axis": "along c (towards a neighbouring Cd)", "isotope": "35Cl", "quadrupole_coupling_size_MHz": 14.9, "highest_NQR_line_MHz": 7.43}, "Cl3": {"Vzz_1e21_V_per_m2": 11.4, "asymmetry": 0.09, "Vzz_axis": "at right angles to c (towards a neighbouring Cd)", "isotope": "35Cl", "quadrupole_coupling_size_MHz": 22.6, "highest_NQR_line_MHz": 11.3}}}, "structure": {"cell": {"a": 5.201, "c": 26.413}, "sites": [["Cs", "2a", 0, 0, 0], ["Rb", "4e", 0, 0, 0.1809], ["Cd", "4e", 0, 0, 0.3996], ["Cl", "2b", 0, 0, 0.5], ["Cl", "4e", 0, 0, 0.3026], ["Cl", "8g", 0, 0.5, 0.0972]], "relaxed_in": "r²SCAN+rVV10", "starting_structure": "a calculated one from the Alexandria database"}, "ground_state": {"method": "r²SCAN+rVV10", "program": "dft", "energy_above_hull_meV_per_atom": 7, "magnetic_order": "none"}, "notes_on_the_results": {"notes": ["By Löwdin's projections, Cl1's p orbital along the axis of Vzz holds 1.80 electrons, and the two across it 1.90 each on average; Cl2's p orbital along the axis of Vzz holds 1.84 electrons, and the two across it 1.95 each on average; Cl3's p orbital along the axis of Vzz holds 1.81 electrons, and the two across it 1.93 each on average. These counts move charge from anions to cations, so they compare only between sites with like neighbours, and to about 0.03 electron. In our tests an imbalance of under 0.2 electron followed the gradient poorly."]}, "run_times": {"this_property": ["r²SCAN+rVV10 single point with electric field gradients (12 atoms, 100 k-points): 21 s on 4 vCPUs (Intel Xeon).", "r²SCAN+rVV10 single point (12 atoms, 100 k-points): 29 s on 4 vCPUs (Intel Xeon).", "Together these used 3.3 vCPU-minutes."]}}